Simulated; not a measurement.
{"film": "amorphous In–Ga–Zn oxide (In:Ga:Zn = 1:2:1)", "defect": "one H in an oxygen vacancy", "method": "Plane-wave PAW DFT in VASP 6.6.1, with the potentials In_d, Ga_d_GW, Zn, O and H, at 450 eV, in a periodic amorphous cell of about 72 metal atoms, made self-consistent at the one k-point (¼, ¼, ¼). Each run begins with a rough one in PBEsol, which in a charged cell gives a BRMIX warning, as it starts from neutral atoms. Every run is a single point at a structure that r²SCAN relaxed in our DFT code, in a cell that a learned potential had quenched. A defect's structure is a minimum from a search about one site. It needn't be the lowest there, nor its charge the stable one. The cell has one defect for about 100 O, and a uniform background cancels any charge. Its O are matched to the perfect film's by the least movement, which also names any vacant site, and a distance from the defect is from the nearest of that site and its H. r²SCAN and LAK are meta-GGAs, and HSE06 is a screened hybrid. A quadrupole coupling, as NMR sees it, is C_Q = eQV_zz/h, where V_zz is the largest principal value in size of the electric field gradient at the nucleus, with the atoms at rest and no spin. η is that tensor's asymmetry, from 0 to 1, and near 1 the sign of C_Q means little. Q is 2.85783 for ²H, −25.58 for ¹⁷O, 772 for ¹¹⁵In, 107 for ⁷¹Ga and 122 for ⁶⁷Zn, in mb (Pyykkö, Mol. Phys. 116, 1328, 2018), the last good to 8%. The cores are frozen, so their polarisation is left out. The atoms described are any H, any hydroxyl's O, the nearest metal to any H on metal and, where electrons are trapped, the nearby metal or pair of metals whose spheres gain most s electrons in r²SCAN. Beside an H, those must also match the metals that hold the electrons in our DFT code. If that leaves no O or no metal, the most changed one is added, which is that within 4 Å whose 1s level the defect moves most, up or down. In, Ga and Zn count as bonded to O within 2.65, 2.35 and 2.5 Å, and to H within 2.45, 2.2 and 2.25, and H to O within 1.3. Sites with no such form, which can be most of them, give no value. Two sites that lead to one form count once, and a quantity is over those that have it in all its methods.", "film's_making": "The film is modelled by 8 cubic, periodic and stoichiometric cells of 171 atoms, with no surface and no hydrogen of their own. A learned potential cooled each from a melt, at 10 K/ps from 1,900 to 700 K, at no pressure. r²SCAN relaxed the cells to zero pressure, though a cube keeps a shear stress of about 1 GPa, and aged them: it put a vacancy (neutral, and +2) or a proton at each O, or a hydride beside each metal atom, relaxed, undid that and relaxed again, and kept any form that was over 0.04 eV lower with no O–O or metal–metal bond. A wider search can still find lower ones. A sputtered or ALD film isn't made so, and its structure may differ.", "known_errors": "Against PySCF's r²SCAN with all electrons in 11 small molecules, the gradients at In, Ga and Zn were on average 10 to 12% too small with the usual potentials, and 2 to 4% with semicore ones, which free the next s and p shells. With either they were about 4% too small at O, and 3% too large at H. In four cells of amorphous InGaZnO₄, semicore potentials raised In's by 10%, Ga's by 9% and Zn's by 4%. No value here is corrected for that. In five defects' cells with the usual potentials, a cutoff of 600 eV or four k-points moved an element's in r²SCAN by under 1% on average. No larger cell was tried, and no second code has repeated a film.", "lab_check": "Against seven measured couplings of Zn, Ga and O in crystalline oxides and hydroxides, r²SCAN's median miss was 20%, which misses our bar of 15%, LAK's 20% and HSE06's 18%. r²SCAN's were 20 to 26% too small at three Ga, 43% at the one Zn, and up to 17% too large at three O. With semicore potentials, which we tried afterwards, its median miss was 18%. We found none at In or H, or in a film.", "summary_of": "Quadrupole couplings", "density_g/cm³": 5.66, "cells": 8, "the size of ²H's C_Q at an H on metal at charge +1, in MHz": {"values": 24, "how_many_of_those_are_of_a_form_that": {"leaves a lasting rearrangement of the film": 7, "lies over another that a wider search found at its site": 2}, "mean": {"r²SCAN": 0.068, "LAK": 0.071, "HSE06": 0.07}, "standard_deviation": {"r²SCAN": 0.013, "LAK": 0.014, "HSE06": 0.013}, "least": {"r²SCAN": 0.041, "LAK": 0.042, "HSE06": 0.042}, "most": {"r²SCAN": 0.089, "LAK": 0.092, "HSE06": 0.092}, "mean_by_the_atom's_neighbours,_or_for_a_hydroxyl's_H_by_its_O's": {"Ga (8 values)": {"r²SCAN": 0.074, "LAK": 0.077, "HSE06": 0.074}, "GaZn (3 values)": {"r²SCAN": 0.074, "LAK": 0.077, "HSE06": 0.077}, "InGa (7 values)": {"r²SCAN": 0.073, "LAK": 0.076, "HSE06": 0.075}, "InZn (3 values)": {"r²SCAN": 0.053, "LAK": 0.055, "HSE06": 0.055}}}, "the size of ²H's C_Q at an H on metal at charge −1 (with two electrons trapped on metals), in MHz": {"values": 28, "how_many_of_those_are_of_a_form_that": {"is of a sort that in HSE06 is almost never as stable as charge +1, except in Ga-rich films with no In": 28, "leaves a lasting rearrangement of the film": 7, "lies over another that a wider search found at its site": 13, "is shallow in r²SCAN, and may ionise in a larger cell": 9, "relaxes to another structure in HSE06": 1}, "mean": {"r²SCAN": 0.069, "LAK": 0.071, "HSE06": 0.07}, "standard_deviation": {"r²SCAN": 0.015, "LAK": 0.016, "HSE06": 0.016}, "least": {"r²SCAN": 0.029, "LAK": 0.03, "HSE06": 0.03}, "most": {"r²SCAN": 0.089, "LAK": 0.092, "HSE06": 0.092}, "mean_by_the_atom's_neighbours,_or_for_a_hydroxyl's_H_by_its_O's": {"Ga (4 values)": {"r²SCAN": 0.078, "LAK": 0.081, "HSE06": 0.078}, "Ga2 (5 values)": {"r²SCAN": 0.078, "LAK": 0.081, "HSE06": 0.08}, "GaZn (5 values)": {"r²SCAN": 0.076, "LAK": 0.079, "HSE06": 0.078}, "InZn (6 values)": {"r²SCAN": 0.06, "LAK": 0.062, "HSE06": 0.062}}}, "the size of ¹¹⁵In's C_Q at a metal with a share of the trapped electrons at charge −1 (with two electrons trapped on metals), in MHz": {"values": 22, "how_many_of_those_are_of_a_form_that": {"is of a sort that in HSE06 is almost never as stable as charge +1, except in Ga-rich films with no In": 22, "leaves a lasting rearrangement of the film": 6, "lies over another that a wider search found at its site": 12, "is shallow in r²SCAN, and may ionise in a larger cell": 6, "relaxes to another structure in HSE06": 1}, "mean": {"r²SCAN": 311, "LAK": 320, "HSE06": 330}, "standard_deviation": {"r²SCAN": 84, "LAK": 86, "HSE06": 89}, "least": {"r²SCAN": 108, "LAK": 105, "HSE06": 111}, "most": {"r²SCAN": 486, "LAK": 495, "HSE06": 515}, "mean_by_the_atom's_neighbours,_or_for_a_hydroxyl's_H_by_its_O's": {"3 O (3 values)": {"r²SCAN": 279, "LAK": 292, "HSE06": 294}, "4 O (13 values)": {"r²SCAN": 343, "LAK": 351, "HSE06": 364}, "5 O (3 values)": {"r²SCAN": 153, "LAK": 157, "HSE06": 164}}}, "the size of ¹¹⁵In's C_Q at the nearest metal to an H on metal at charge −1 (with two electrons trapped on metals), in MHz": {"values": 4, "how_many_of_those_are_of_a_form_that": {"lies over another that a wider search found at its site": 2, "is of a sort that in HSE06 is almost never as stable as charge +1, except in Ga-rich films with no In": 4, "is shallow in r²SCAN, and may ionise in a larger cell": 1}, "mean": {"r²SCAN": 317, "LAK": 316, "HSE06": 333}, "standard_deviation": {"r²SCAN": 95, "LAK": 93, "HSE06": 100}, "least": {"r²SCAN": 186, "LAK": 187, "HSE06": 196}, "most": {"r²SCAN": 413, "LAK": 409, "HSE06": 434}}, "the size of ¹⁷O's C_Q at the most changed O within 4 Å at charge +1, in MHz": {"values": 24, "how_many_of_those_are_of_a_form_that": {"leaves a lasting rearrangement of the film": 7, "lies over another that a wider search found at its site": 2}, "mean": {"r²SCAN": 4.55, "LAK": 4.3, "HSE06": 4.7}, "standard_deviation": {"r²SCAN": 1.62, "LAK": 1.5, "HSE06": 1.68}, "least": {"r²SCAN": 1.72, "LAK": 1.69, "HSE06": 1.72}, "most": {"r²SCAN": 6.8, "LAK": 6.35, "HSE06": 7.05}, "mean_by_the_atom's_neighbours,_or_for_a_hydroxyl's_H_by_its_O's": {"Ga2Zn (5 values)": {"r²SCAN": 5.44, "LAK": 5.11, "HSE06": 5.62}, "In2Ga (3 values)": {"r²SCAN": 5.61, "LAK": 5.31, "HSE06": 5.81}, "InGaZn (3 values)": {"r²SCAN": 5.83, "LAK": 5.47, "HSE06": 6.02}}}, "the size of ¹⁷O's C_Q at the most changed O within 4 Å at charge −1 (with two electrons trapped on metals), in MHz": {"values": 28, "how_many_of_those_are_of_a_form_that": {"is of a sort that in HSE06 is almost never as stable as charge +1, except in Ga-rich films with no In": 28, "leaves a lasting rearrangement of the film": 7, "lies over another that a wider search found at its site": 13, "is shallow in r²SCAN, and may ionise in a larger cell": 9, "relaxes to another structure in HSE06": 1}, "mean": {"r²SCAN": 4.27, "LAK": 4.03, "HSE06": 4.42}, "standard_deviation": {"r²SCAN": 1.18, "LAK": 1.11, "HSE06": 1.22}, "least": {"r²SCAN": 1.15, "LAK": 0.99, "HSE06": 1.23}, "most": {"r²SCAN": 6.02, "LAK": 5.7, "HSE06": 6.14}, "mean_by_the_atom's_neighbours,_or_for_a_hydroxyl's_H_by_its_O's": {"Ga2Zn (5 values)": {"r²SCAN": 4.9, "LAK": 4.65, "HSE06": 5.04}, "InGa2 (5 values)": {"r²SCAN": 5.16, "LAK": 4.86, "HSE06": 5.4}, "InGaZn (4 values)": {"r²SCAN": 3.85, "LAK": 3.62, "HSE06": 3.99}}}, "the size of ⁶⁷Zn's C_Q at a metal with a share of the trapped electrons at charge −1 (with two electrons trapped on metals), in MHz": {"values": 7, "how_many_of_those_are_of_a_form_that": {"is of a sort that in HSE06 is almost never as stable as charge +1, except in Ga-rich films with no In": 7, "is shallow in r²SCAN, and may ionise in a larger cell": 3, "lies over another that a wider search found at its site": 3}, "mean": {"r²SCAN": 20.6, "LAK": 21.3, "HSE06": 21.3}, "standard_deviation": {"r²SCAN": 5.6, "LAK": 5.7, "HSE06": 5.6}, "least": {"r²SCAN": 15.5, "LAK": 16.6, "HSE06": 16.9}, "most": {"r²SCAN": 28.8, "LAK": 29.6, "HSE06": 29.5}}, "the size of ⁶⁷Zn's C_Q at the nearest metal to an H on metal at charge +1, in MHz": {"values": 4, "how_many_of_those_are_of_a_form_that": {"leaves a lasting rearrangement of the film": 2, "lies over another that a wider search found at its site": 2}, "mean": {"r²SCAN": 21.2, "LAK": 21.5, "HSE06": 21.3}, "standard_deviation": {"r²SCAN": 9.0, "LAK": 9.4, "HSE06": 9.3}, "least": {"r²SCAN": 13.5, "LAK": 13.6, "HSE06": 13.3}, "most": {"r²SCAN": 34.2, "LAK": 35.1, "HSE06": 34.7}}, "the size of ⁶⁷Zn's C_Q at the nearest metal to an H on metal at charge −1 (with two electrons trapped on metals), in MHz": {"values": 9, "how_many_of_those_are_of_a_form_that": {"lies over another that a wider search found at its site": 4, "is of a sort that in HSE06 is almost never as stable as charge +1, except in Ga-rich films with no In": 9, "leaves a lasting rearrangement of the film": 1, "is shallow in r²SCAN, and may ionise in a larger cell": 3}, "mean": {"r²SCAN": 17.9, "LAK": 18.3, "HSE06": 18.6}, "standard_deviation": {"r²SCAN": 6.3, "LAK": 6.3, "HSE06": 6.7}, "least": {"r²SCAN": 8.0, "LAK": 8.1, "HSE06": 7.8}, "most": {"r²SCAN": 27.3, "LAK": 27.6, "HSE06": 28.6}, "mean_by_the_atom's_neighbours,_or_for_a_hydroxyl's_H_by_its_O's": {"3 O and 1 H (5 values)": {"r²SCAN": 18.6, "LAK": 18.8, "HSE06": 19.2}, "4 O and 1 H (4 values)": {"r²SCAN": 17.1, "LAK": 17.6, "HSE06": 17.7}}}, "the size of ⁷¹Ga's C_Q at a metal with a share of the trapped electrons at charge −1 (with two electrons trapped on metals), in MHz": {"values": 21, "how_many_of_those_are_of_a_form_that": {"is of a sort that in HSE06 is almost never as stable as charge +1, except in Ga-rich films with no In": 21, "lies over another that a wider search found at its site": 9, "is shallow in r²SCAN, and may ionise in a larger cell": 5, "relaxes to another structure in HSE06": 1, "leaves a lasting rearrangement of the film": 4}, "mean": {"r²SCAN": 21.4, "LAK": 22.6, "HSE06": 22.3}, "standard_deviation": {"r²SCAN": 8.1, "LAK": 8.3, "HSE06": 8.5}, "least": {"r²SCAN": 6.5, "LAK": 6.9, "HSE06": 6.7}, "most": {"r²SCAN": 33.2, "LAK": 34.4, "HSE06": 34.6}}, "the size of ⁷¹Ga's C_Q at the nearest metal to an H on metal at charge +1, in MHz": {"values": 18, "how_many_of_those_are_of_a_form_that": {"leaves a lasting rearrangement of the film": 4}, "mean": {"r²SCAN": 20.8, "LAK": 20.8, "HSE06": 21.5}, "standard_deviation": {"r²SCAN": 8.4, "LAK": 8.3, "HSE06": 8.5}, "least": {"r²SCAN": 3.8, "LAK": 3.7, "HSE06": 4.0}, "most": {"r²SCAN": 32.7, "LAK": 32.4, "HSE06": 33.5}, "mean_by_the_atom's_neighbours,_or_for_a_hydroxyl's_H_by_its_O's": {"3 O and 1 H (15 values)": {"r²SCAN": 21.3, "LAK": 21.3, "HSE06": 22.0}, "4 O and 1 H (3 values)": {"r²SCAN": 18.3, "LAK": 18.4, "HSE06": 18.9}}}, "the size of ⁷¹Ga's C_Q at the nearest metal to an H on metal at charge −1 (with two electrons trapped on metals), in MHz": {"values": 15, "how_many_of_those_are_of_a_form_that": {"is of a sort that in HSE06 is almost never as stable as charge +1, except in Ga-rich films with no In": 15, "leaves a lasting rearrangement of the film": 6, "lies over another that a wider search found at its site": 7, "is shallow in r²SCAN, and may ionise in a larger cell": 5, "relaxes to another structure in HSE06": 1}, "mean": {"r²SCAN": 19.6, "LAK": 19.6, "HSE06": 20.1}, "standard_deviation": {"r²SCAN": 7.5, "LAK": 7.5, "HSE06": 7.6}, "least": {"r²SCAN": 7.9, "LAK": 7.9, "HSE06": 8.1}, "most": {"r²SCAN": 34.2, "LAK": 34.2, "HSE06": 35.1}, "mean_by_the_atom's_neighbours,_or_for_a_hydroxyl's_H_by_its_O's": {"3 O and 1 H (9 values)": {"r²SCAN": 21.3, "LAK": 21.3, "HSE06": 21.9}, "4 O and 1 H (6 values)": {"r²SCAN": 16.9, "LAK": 17.0, "HSE06": 17.3}}}}